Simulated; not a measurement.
{"material": "monolayer MoS₂ on Mo(111)", "family": "contacts to monolayer semiconductors", "design": {"channel": "MoS2", "contact": "Mo", "face": "(111)"}, "system": "monolayer MoS₂ on Mo(111)", "channel": "MoS₂", "contact": "Mo", "contact_structure": "bcc", "contact_face": "(111)", "method": "One unstrained sheet on a slab of the contact, relaxed in r²SCAN+rVV10 by our DFT code, with 0.1 eV of Gaussian smearing, from a structure that the learned potential PET-MAD had chosen and relaxed. The free sheet's HSE06 band edges, with spin–orbit shifts from r²SCAN in VASP, are placed by the electrostatic potential at the sheet's innermost atoms. The values are the cells' weighted mean.", "check_against_measurements": {"summary": "Against published spectra of 18 monolayers on clean conductors (such as those of Bruix et al.), hole barriers were 0.20 eV off (root mean square, and 0.64 at worst), and the change from one channel to another 0.13 eV off, while three monolayer transistors' electron barriers (Xing et al. and Liu et al.) were 0.16 to 0.63 eV under the calculated ones. The change from one contact to another is much less sure: in those spectra it was 0.23 eV off, no better than predicting no change (0.20), and in devices, mostly of thicker flakes that were calculated as one sheet, it was 0.34 eV off against 0.42, a gain that rests on one laboratory's series, with only 5 of 14 large calculated changes measured at half their size or more. One more measured contact gave no result, as its relaxation didn't settle. A later comparison, with one spectrum each of MoSSe, WSSe, PtTe₂, phosphorene, arsenene and PbI₂ (such as that of Sakano et al.), was worse: their hole barriers were 0.38 eV off (0.73 for phosphorene), and a change of channel 0.41 eV, against 0.73 for predicting none. Beyond those, only the dichalcogenides of Mo and W, PtSe₂, InSe and GaSe were compared. The other properties, the metallic compounds and most of the other contacts weren't.", "properties": {"electron barrier": {"bar": "missed, with an error of 0.23 eV in a change of contact in spectra, against 0.20 for predicting no change, though it met the bar in devices and, over all the spectra, for a change of channel", "least_change_taken_as_resolved": "0.45 eV"}, "hole barrier": {"bar": "missed, with an error of 0.23 eV in a change of contact in spectra, against 0.20 for predicting no change, though it met the bar in devices and, over all the spectra, for a change of channel", "least_change_taken_as_resolved": "0.45 eV"}}, "failed": {"a barrier's change between two contacts, against spectra": "an error in a change of 0.23 eV, against a bar of 0.40 and 0.20 for predicting no change, though it beat that against devices"}}, "limits": "This is an ideal, clean and static contact to an undoped sheet, unlike a metal that is evaporated straight onto one. The free sheet's edges are moved rigidly, which leaves out the contact's screening of the gap and the mixing of their states. Barriers read from transistors can be far lower. Only pure Fe, Co and Ni have spin, and no charge density wave is looked for, though a contact's free top layer can relax into one. The sheet can shift one thin slab's work function by up to about 0.3 eV.", "caution": "Some of these results are doubtful; see the notes after them.", "definitions": "The electron barrier is the sheet's conduction edge less the Fermi level, and the hole barrier the Fermi level less its valence edge. The spacing is between the two facing planes of atoms. The work of separation parts the two without letting either relax.", "free_sheet": {"structure": "2H", "lattice_A": [3.172, 3.172], "ionisation_energy_eV": 6.305, "electron_affinity_eV": 4.228}, "values": {"electron_barrier_eV": 0.762, "hole_barrier_eV": 1.316, "work_function_of_slab_underside_eV": 4.0, "vacuum_level_change_on_adding_sheet_eV": 0.89, "rigid_work_of_separation_J_per_m2": 2.294, "spacing_between_outer_planes_A": 1.792}, "cells": [{"contact_thickness": "9 planes", "contact_strains": [-0.0276, -0.0276], "area_A2": 113.3, "weight": 0.5, "values": {"electron_barrier_eV": 0.744, "hole_barrier_eV": 1.333, "work_function_of_slab_underside_eV": 3.94, "vacuum_level_change_on_adding_sheet_eV": 0.931, "rigid_work_of_separation_J_per_m2": 2.301, "spacing_between_outer_planes_A": 1.79}, "largest_force_eV_per_A": 0.027, "structure_from_learned_potential": {"cell_A": [[-3.172, 10.989, 0.0], [-7.931, -8.242, 0.0], [0.0, 0.0, 26.285]], "symbols": ["Mo", "S", "S", "Mo", "S", "S", "Mo", "S", "S", "Mo", "S", "S", "Mo", "S", "S", "Mo", "S", "S", "Mo", "S", "S", "Mo", "S", "S", "Mo", "S", "S", "Mo", "S", "S", "Mo", "S", "S", "Mo", "S", "S", "Mo", "S", "S", "Mo", "Mo", "Mo", "Mo", "Mo", "Mo", "Mo", "Mo", "Mo", "Mo", "Mo", "Mo", "Mo", "Mo", "Mo", "Mo", "Mo", "Mo", "Mo", "Mo", "Mo", "Mo", "Mo", "Mo", "Mo", "Mo", "Mo", "Mo", "Mo", "Mo", "Mo", "Mo", "Mo", "Mo", "Mo", "Mo", "Mo", "Mo", "Mo", "Mo", "Mo", "Mo", "Mo", "Mo", "Mo", "Mo", "Mo", "Mo", "Mo", "Mo", "Mo", "Mo", "Mo", "Mo", "Mo", "Mo", "Mo", "Mo", "Mo", "Mo", "Mo", "Mo", "Mo"], "positions_A": [[-10.769, -5.14, 17.447], [-10.924, -3.488, 19.158], [-10.828, -3.172, 15.879], [-12.474, -2.57, 17.608], [-12.517, -0.739, 19.264], [-12.444, -0.59, 16.275], [-14.107, 0.303, 17.714], [-14.108, 2.18, 19.16], [-13.881, 1.943, 15.889], [-9.3, -2.557, 17.711], [-9.191, -0.657, 19.262], [-9.35, -0.665, 16.278], [-10.879, 0.266, 17.837], [-10.923, 2.183, 19.268], [-10.837, 2.052, 16.277], [-12.534, 3.063, 17.616], [-12.581, 4.874, 19.147], [-12.27, 4.829, 15.802], [-7.62, 0.301, 17.609], [-7.604, 2.102, 19.157], [-7.926, 2.028, 15.882], [-9.23, 3.044, 17.714], [-9.284, 4.857, 19.285], [-9.286, 4.896, 16.164], [-10.914, 5.738, 17.701], [-10.869, 7.577, 19.283], [-10.832, 7.554, 16.168], [-4.516, 0.122, 17.448], [-4.535, 2.097, 18.826], [-4.534, 2.098, 15.7], [-6.251, 3.064, 17.445], [-6.087, 4.729, 19.141], [-6.207, 5.022, 15.791], [-7.676, 5.735, 17.697], [-7.72, 7.588, 19.284], [-7.753, 7.57, 16.165], [-9.286, 8.548, 17.698], [-9.209, 10.422, 19.147], [-9.399, 10.173, 15.794], [-0.035, 0.024, 14.054], [-2.565, 3.38, 14.252], [-4.4, -0.256, 14.25], [-6.119, -4.317, 14.131], [-4.988, 7.021, 14.056], [-6.626, 3.153, 14.254], [-8.571, -0.763, 14.057], [-8.813, 1.727, 13.366], [-8.192, -5.741, 13.312], [-2.075, -1.432, 13.366], [-7.02, 5.588, 13.313], [-2.706, 5.985, 13.366], [-4.532, 2.092, 13.223], [-6.317, -1.807, 13.314], [-6.571, 0.654, 12.402], [-9.064, 4.186, 12.402], [-2.946, 8.504, 12.402], [-4.758, 4.579, 12.402], [-8.384, -3.271, 12.402], [-2.266, 1.047, 12.402], [-4.079, -2.878, 12.402], [-4.305, -0.392, 11.462], [-6.798, 3.14, 11.462], [-8.61, -0.785, 11.462], [-2.492, 3.532, 11.462], [-6.118, -4.317, 11.462], [-7.931, -8.242, 11.462], [-4.985, 7.064, 11.462], [-2.039, -1.439, 10.515], [-4.532, 2.093, 10.515], [-6.345, -1.832, 10.515], [-8.157, -5.756, 10.515], [-7.024, 5.625, 10.515], [-8.837, 1.701, 10.515], [-2.719, 6.018, 10.515], [-2.946, 8.504, 9.568], [-2.266, 1.047, 9.568], [-4.079, -2.878, 9.568], [-9.064, 4.186, 9.568], [-4.758, 4.579, 9.568], [-6.571, 0.654, 9.568], [-8.384, -3.271, 9.568], [-8.61, -0.785, 8.563], [0.0, 0.0, 8.563], [-4.985, 7.064, 8.563], [-6.798, 3.14, 8.563], [-2.492, 3.532, 8.563], [-4.305, -0.392, 8.563], [-6.118, -4.317, 8.563], [-6.345, -1.832, 7.744], [-8.837, 1.701, 7.744], [-2.719, 6.018, 7.744], [-4.532, 2.093, 7.744], [-8.157, -5.756, 7.744], [-2.039, -1.439, 7.744], [-7.024, 5.625, 7.744], [-4.079, -2.878, 7.0], [-6.571, 0.654, 7.0], [-8.384, -3.271, 7.0], [-2.266, 1.047, 7.0], [-9.064, 4.186, 7.0], [-2.946, 8.504, 7.0], [-4.758, 4.579, 7.0]]}, "structure_after_dft": {"cell_A": [[-3.172, 10.989, 0.0], [-7.931, -8.242, 0.0], [0.0, 0.0, 26.285]], "symbols": ["Mo", "S", "S", "Mo", "S", "S", "Mo", "S", "S", "Mo", "S", "S", "Mo", "S", "S", "Mo", "S", "S", "Mo", "S", "S", "Mo", "S", "S", "Mo", "S", "S", "Mo", "S", "S", "Mo", "S", "S", "Mo", "S", "S", "Mo", "S", "S", "Mo", "Mo", "Mo", "Mo", "Mo", "Mo", "Mo", "Mo", "Mo", "Mo", "Mo", "Mo", "Mo", "Mo", "Mo", "Mo", "Mo", "Mo", "Mo", "Mo", "Mo", "Mo", "Mo", "Mo", "Mo", "Mo", "Mo", "Mo", "Mo", "Mo", "Mo", "Mo", "Mo", "Mo", "Mo", "Mo", "Mo", "Mo", "Mo", "Mo", "Mo", "Mo", "Mo", "Mo", "Mo", "Mo", "Mo", "Mo", "Mo", "Mo", "Mo", "Mo", "Mo", "Mo", "Mo", "Mo", "Mo", "Mo", "Mo", "Mo", "Mo", "Mo", "Mo"], "positions_A": [[-10.809, -5.152, 17.451], [-10.926, -3.482, 19.128], [-10.851, -3.128, 15.831], [-12.45, -2.502, 17.579], [-12.533, -0.704, 19.263], [-12.431, -0.549, 16.258], [-14.094, 0.314, 17.673], [-14.094, 2.178, 19.128], [-13.825, 1.935, 15.831], [-9.312, -2.552, 17.673], [-9.212, -0.69, 19.262], [-9.398, -0.678, 16.259], [-10.878, 0.26, 17.831], [-10.884, 2.179, 19.261], [-10.802, 2.012, 16.259], [-12.484, 3.008, 17.578], [-12.553, 4.859, 19.076], [-12.236, 4.817, 15.781], [-7.694, 0.28, 17.578], [-7.609, 2.09, 19.127], [-7.954, 1.978, 15.83], [-9.222, 3.024, 17.672], [-9.276, 4.859, 19.223], [-9.275, 4.884, 16.087], [-10.883, 5.732, 17.642], [-10.868, 7.567, 19.222], [-10.847, 7.553, 16.088], [-4.496, 0.163, 17.451], [-4.532, 2.093, 18.86], [-4.532, 2.093, 15.76], [-6.222, 3.026, 17.451], [-6.089, 4.752, 19.076], [-6.211, 5.048, 15.782], [-7.68, 5.762, 17.642], [-7.727, 7.591, 19.222], [-7.749, 7.58, 16.088], [-9.308, 8.522, 17.641], [-9.228, 10.404, 19.077], [-9.424, 10.15, 15.78], [-0.083, 0.036, 14.096], [-2.544, 3.39, 14.275], [-4.403, -0.277, 14.274], [-6.118, -4.318, 14.165], [-4.975, 6.975, 14.095], [-6.649, 3.166, 14.274], [-8.537, -0.732, 14.096], [-8.814, 1.719, 13.376], [-8.185, -5.75, 13.328], [-2.066, -1.428, 13.376], [-7.016, 5.598, 13.327], [-2.715, 5.989, 13.376], [-4.532, 2.093, 13.314], [-6.325, -1.811, 13.327], [-6.571, 0.654, 12.405], [-9.064, 4.186, 12.405], [-2.946, 8.504, 12.405], [-4.758, 4.579, 12.405], [-8.384, -3.271, 12.405], [-2.266, 1.047, 12.405], [-4.079, -2.878, 12.405], [-4.305, -0.392, 11.495], [-6.798, 3.14, 11.495], [-8.61, -0.785, 11.495], [-2.492, 3.532, 11.495], [-6.118, -4.317, 11.495], [-7.931, -8.242, 11.495], [-4.985, 7.064, 11.495], [-2.039, -1.439, 10.488], [-4.532, 2.093, 10.488], [-6.345, -1.832, 10.488], [-8.157, -5.756, 10.488], [-7.024, 5.625, 10.488], [-8.837, 1.701, 10.488], [-2.719, 6.018, 10.488], [-2.946, 8.504, 9.602], [-2.266, 1.047, 9.602], [-4.079, -2.878, 9.602], [-9.064, 4.186, 9.602], [-4.758, 4.579, 9.602], [-6.571, 0.654, 9.602], [-8.384, -3.271, 9.602], [-8.61, -0.785, 8.552], [0.0, 0.0, 8.552], [-4.985, 7.064, 8.552], [-6.798, 3.14, 8.552], [-2.492, 3.532, 8.552], [-4.305, -0.392, 8.552], [-6.118, -4.317, 8.552], [-6.345, -1.832, 7.805], [-8.837, 1.701, 7.805], [-2.719, 6.018, 7.805], [-4.532, 2.093, 7.805], [-8.157, -5.756, 7.805], [-2.039, -1.439, 7.805], [-7.024, 5.625, 7.805], [-4.079, -2.878, 7.042], [-6.571, 0.654, 7.042], [-8.384, -3.271, 7.042], [-2.266, 1.047, 7.042], [-9.064, 4.186, 7.042], [-2.946, 8.504, 7.042], [-4.758, 4.579, 7.042]]}}, {"contact_thickness": "10 planes", "contact_strains": [-0.0276, -0.0276], "area_A2": 113.3, "weight": 0.5, "values": {"electron_barrier_eV": 0.779, "hole_barrier_eV": 1.299, "work_function_of_slab_underside_eV": 4.06, "vacuum_level_change_on_adding_sheet_eV": 0.849, "rigid_work_of_separation_J_per_m2": 2.287, "spacing_between_outer_planes_A": 1.794}, "largest_force_eV_per_A": 0.022, "structure_from_learned_potential": {"cell_A": [[-3.172, 10.989, 0.0], [-7.931, -8.242, 0.0], [0.0, 0.0, 27.21]], "symbols": ["Mo", "S", "S", "Mo", "S", "S", "Mo", "S", "S", "Mo", "S", "S", "Mo", "S", "S", "Mo", "S", "S", "Mo", "S", "S", "Mo", "S", "S", "Mo", "S", "S", "Mo", "S", "S", "Mo", "S", "S", "Mo", "S", "S", "Mo", "S", "S", "Mo", "Mo", "Mo", "Mo", "Mo", "Mo", "Mo", "Mo", "Mo", "Mo", "Mo", "Mo", "Mo", "Mo", "Mo", "Mo", "Mo", "Mo", "Mo", "Mo", "Mo", "Mo", "Mo", "Mo", "Mo", "Mo", "Mo", "Mo", "Mo", "Mo", "Mo", "Mo", "Mo", "Mo", "Mo", "Mo", "Mo", "Mo", "Mo", "Mo", "Mo", "Mo", "Mo", "Mo", "Mo", "Mo", "Mo", "Mo", "Mo", "Mo", "Mo", "Mo", "Mo", "Mo", "Mo", "Mo", "Mo", "Mo", "Mo", "Mo", "Mo", "Mo", "Mo", "Mo", "Mo", "Mo", "Mo", "Mo", "Mo", "Mo"], "positions_A": [[-10.771, -5.142, 18.375], [-10.924, -3.489, 20.085], [-10.827, -3.178, 16.809], [-12.475, -2.571, 18.534], [-12.517, -0.74, 20.19], [-12.445, -0.591, 17.2], [-14.108, 0.301, 18.641], [-14.108, 2.179, 20.087], [-13.887, 1.944, 16.82], [-9.3, -2.556, 18.637], [-9.191, -0.656, 20.187], [-9.351, -0.664, 17.203], [-10.88, 0.265, 18.761], [-10.924, 2.183, 20.194], [-10.838, 2.052, 17.202], [-12.534, 3.062, 18.542], [-12.581, 4.874, 20.074], [-12.273, 4.831, 16.73], [-7.62, 0.3, 18.535], [-7.605, 2.102, 20.084], [-7.923, 2.031, 16.812], [-9.232, 3.042, 18.639], [-9.284, 4.856, 20.21], [-9.287, 4.894, 17.09], [-10.915, 5.738, 18.626], [-10.87, 7.576, 20.208], [-10.834, 7.556, 17.095], [-4.518, 0.123, 18.378], [-4.535, 2.096, 19.757], [-4.534, 2.097, 16.63], [-6.25, 3.063, 18.373], [-6.088, 4.729, 20.068], [-6.208, 5.018, 16.719], [-7.676, 5.734, 18.622], [-7.721, 7.588, 20.21], [-7.752, 7.568, 17.092], [-9.286, 8.547, 18.624], [-9.21, 10.421, 20.074], [-9.396, 10.174, 16.722], [-0.038, 0.027, 14.972], [-2.561, 3.388, 15.162], [-4.395, -0.265, 15.16], [-6.119, -4.318, 15.044], [-4.99, 7.017, 14.974], [-6.637, 3.152, 15.164], [-8.566, -0.763, 14.976], [-8.816, 1.726, 14.28], [-8.189, -5.739, 14.227], [-2.073, -1.434, 14.28], [-7.023, 5.589, 14.228], [-2.706, 5.988, 14.279], [-4.533, 2.092, 14.148], [-6.317, -1.811, 14.229], [-6.571, 0.654, 13.331], [-9.064, 4.186, 13.331], [-2.946, 8.504, 13.331], [-4.758, 4.579, 13.331], [-8.384, -3.271, 13.331], [-2.266, 1.047, 13.331], [-4.079, -2.878, 13.331], [-4.305, -0.392, 12.414], [-6.798, 3.14, 12.414], [-8.61, -0.785, 12.414], [-2.492, 3.532, 12.414], [-6.118, -4.317, 12.414], [-7.931, -8.242, 12.414], [-4.985, 7.064, 12.414], [-2.039, -1.439, 11.431], [-4.532, 2.093, 11.431], [-6.345, -1.832, 11.431], [-8.157, -5.756, 11.431], [-7.024, 5.625, 11.431], [-8.837, 1.701, 11.431], [-2.719, 6.018, 11.431], [-2.946, 8.504, 10.504], [-2.266, 1.047, 10.504], [-4.079, -2.878, 10.504], [-9.064, 4.186, 10.504], [-4.758, 4.579, 10.504], [-6.571, 0.654, 10.504], [-8.384, -3.271, 10.504], [-8.61, -0.785, 9.552], [0.0, 0.0, 9.552], [-4.985, 7.064, 9.552], [-6.798, 3.14, 9.552], [-2.492, 3.532, 9.552], [-4.305, -0.392, 9.552], [-6.118, -4.317, 9.552], [-6.345, -1.832, 8.545], [-8.837, 1.701, 8.545], [-2.719, 6.018, 8.545], [-4.532, 2.093, 8.545], [-8.157, -5.756, 8.545], [-2.039, -1.439, 8.545], [-7.024, 5.625, 8.545], [-4.079, -2.878, 7.738], [-6.571, 0.654, 7.738], [-8.384, -3.271, 7.738], [-2.266, 1.047, 7.738], [-9.064, 4.186, 7.738], [-2.946, 8.504, 7.738], [-4.758, 4.579, 7.738], [-4.985, 7.064, 7.0], [-4.305, -0.392, 7.0], [-6.118, -4.317, 7.0], [-3.172, 10.989, 7.0], [-6.798, 3.14, 7.0], [-8.61, -0.785, 7.0], [-2.492, 3.532, 7.0]]}, "structure_after_dft": {"cell_A": [[-3.172, 10.989, 0.0], [-7.931, -8.242, 0.0], [0.0, 0.0, 27.21]], "symbols": ["Mo", "S", "S", "Mo", "S", "S", "Mo", "S", "S", "Mo", "S", "S", "Mo", "S", "S", "Mo", "S", "S", "Mo", "S", "S", "Mo", "S", "S", "Mo", "S", "S", "Mo", "S", "S", "Mo", "S", "S", "Mo", "S", "S", "Mo", "S", "S", "Mo", "Mo", "Mo", "Mo", "Mo", "Mo", "Mo", "Mo", "Mo", "Mo", "Mo", "Mo", "Mo", "Mo", "Mo", "Mo", "Mo", "Mo", "Mo", "Mo", "Mo", "Mo", "Mo", "Mo", "Mo", "Mo", "Mo", "Mo", "Mo", "Mo", "Mo", "Mo", "Mo", "Mo", "Mo", "Mo", "Mo", "Mo", "Mo", "Mo", "Mo", "Mo", "Mo", "Mo", "Mo", "Mo", "Mo", "Mo", "Mo", "Mo", "Mo", "Mo", "Mo", "Mo", "Mo", "Mo", "Mo", "Mo", "Mo", "Mo", "Mo", "Mo", "Mo", "Mo", "Mo", "Mo", "Mo", "Mo", "Mo", "Mo"], "positions_A": [[-10.808, -5.155, 18.374], [-10.923, -3.483, 20.049], [-10.85, -3.126, 16.754], [-12.453, -2.507, 18.502], [-12.53, -0.705, 20.181], [-12.432, -0.558, 17.17], [-14.091, 0.308, 18.593], [-14.097, 2.174, 20.047], [-13.824, 1.932, 16.754], [-9.311, -2.546, 18.593], [-9.213, -0.686, 20.18], [-9.391, -0.675, 17.171], [-10.878, 0.262, 18.744], [-10.887, 2.176, 20.18], [-10.81, 2.017, 17.17], [-12.486, 3.011, 18.502], [-12.555, 4.86, 20.002], [-12.237, 4.804, 16.699], [-7.69, 0.28, 18.501], [-7.611, 2.093, 20.046], [-7.957, 1.978, 16.752], [-9.23, 3.023, 18.592], [-9.278, 4.86, 20.136], [-9.278, 4.882, 17.004], [-10.889, 5.732, 18.559], [-10.866, 7.568, 20.136], [-10.848, 7.556, 17.005], [-4.5, 0.162, 18.372], [-4.533, 2.093, 19.784], [-4.532, 2.093, 16.681], [-6.22, 3.029, 18.372], [-6.089, 4.75, 20.001], [-6.2, 5.055, 16.698], [-7.678, 5.758, 18.558], [-7.728, 7.589, 20.135], [-7.747, 7.579, 17.005], [-9.306, 8.527, 18.558], [-9.228, 10.405, 20.002], [-9.436, 10.156, 16.695], [-0.078, 0.044, 14.995], [-2.547, 3.384, 15.198], [-4.406, -0.271, 15.198], [-6.117, -4.318, 15.081], [-4.984, 6.975, 14.995], [-6.641, 3.167, 15.199], [-8.532, -0.74, 14.997], [-8.809, 1.721, 14.304], [-8.185, -5.744, 14.244], [-2.071, -1.425, 14.303], [-7.021, 5.596, 14.244], [-2.715, 5.984, 14.303], [-4.532, 2.093, 14.228], [-6.32, -1.814, 14.245], [-6.571, 0.654, 13.322], [-9.064, 4.186, 13.322], [-2.946, 8.504, 13.322], [-4.758, 4.579, 13.322], [-8.384, -3.271, 13.322], [-2.266, 1.047, 13.322], [-4.079, -2.878, 13.322], [-4.305, -0.392, 12.413], [-6.798, 3.14, 12.413], [-8.61, -0.785, 12.413], [-2.492, 3.532, 12.413], [-6.118, -4.317, 12.413], [-7.931, -8.242, 12.413], [-4.985, 7.064, 12.413], [-2.039, -1.439, 11.452], [-4.532, 2.093, 11.452], [-6.345, -1.832, 11.452], [-8.157, -5.756, 11.452], [-7.024, 5.625, 11.452], [-8.837, 1.701, 11.452], [-2.719, 6.018, 11.452], [-2.946, 8.504, 10.518], [-2.266, 1.047, 10.518], [-4.079, -2.878, 10.518], [-9.064, 4.186, 10.518], [-4.758, 4.579, 10.518], [-6.571, 0.654, 10.518], [-8.384, -3.271, 10.518], [-8.61, -0.785, 9.568], [0.0, 0.0, 9.568], [-4.985, 7.064, 9.568], [-6.798, 3.14, 9.568], [-2.492, 3.532, 9.568], [-4.305, -0.392, 9.568], [-6.118, -4.317, 9.568], [-6.345, -1.832, 8.621], [-8.837, 1.701, 8.621], [-2.719, 6.018, 8.621], [-4.532, 2.093, 8.621], [-8.157, -5.756, 8.621], [-2.039, -1.439, 8.621], [-7.024, 5.625, 8.621], [-4.079, -2.878, 7.787], [-6.571, 0.654, 7.787], [-8.384, -3.271, 7.787], [-2.266, 1.047, 7.787], [-9.064, 4.186, 7.787], [-2.946, 8.504, 7.787], [-4.758, 4.579, 7.787], [-4.985, 7.064, 7.025], [-4.305, -0.392, 7.025], [-6.118, -4.317, 7.025], [-3.172, 10.989, 7.025], [-6.798, 3.14, 7.025], [-8.61, -0.785, 7.025], [-2.492, 3.532, 7.025]]}}], "notes_on_the_results": {"notes": ["the sheet is bound by over 2 J/m², so mixed states probably fill its gap, and the barriers only say where the free sheet's edges would lie"]}, "run_times": ["starting structure from the learned potential PET-MAD, 2 runs (102 to 109 atoms): 75 to 97 s each on 16 vCPUs (AMD EPYC).", "r²SCAN+rVV10 relaxation in our DFT code, 2 runs (102 to 109 atoms): 301 to 360 s each on 60 vCPUs (AMD EPYC).", "r²SCAN+rVV10 single point in our DFT code, 2 runs (102 to 109 atoms): 143 to 183 s each on 60 vCPUs (AMD EPYC).", "r²SCAN+rVV10 single points on the whole and its two parts in our DFT code, 2 runs (102 to 109 atoms): 102 to 122 s each on 60 vCPUs (AMD EPYC)."]}